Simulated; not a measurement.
{"formula": "V4GaSiN2", "space_group": "P-6m2", "property": "altermagnetism and spin splitting", "method": {"name": "r²SCAN", "program": "dft", "known_error": "Its classing of a given order agreed with a second analysis for all 137 antiferromagnets in our tests, so it is as sure as the calculated order and structure."}, "caution": "The crystal's structure or ground state is in some doubt; see the notes after the results.", "values": {"is_altermagnet": false, "largest_spin_moment_within_a_sphere_μB": 0.82, "best_other_order_less_best_altermagnet_meV_per_magnetic_atom": -5.2}, "structure": {"cell": {"a": 2.873, "c": 12.75}, "sites": [["V", "2g", 0, 0, 0.3461], ["V", "2h", "1/3", "2/3", 0.1669], ["Ga", "1a", 0, 0, 0], ["Si", "1d", "1/3", "2/3", 0.5], ["N", "2i", "2/3", "1/3", 0.2555]], "relaxed_in": "r²SCAN", "starting_structure": "a calculated one from the Open Quantum Materials Database"}, "ground_state": {"method": "r²SCAN", "program": "dft", "energy_above_hull_meV_per_atom": 92, "magnetic_order": "antiferromagnetic"}, "notes_on_the_results": {"notes": ["In the calculated order, spins are opposed in 1/3 of the V1–V2 pairs at 2.82 Å and in 2/3 of the V1–V1 pairs at 2.87 Å. An element's sites are numbered as they come in the structure. The real crystal's pattern can be another.", "It isn't an altermagnet, since a translation takes one spin's atoms to the other's, which makes the two spins' bands the same at every k-point. Of the orders that were searched, the best altermagnet lies 5.2 meV per V higher. That compares the best order of each sort on the structure and k-points of the search's rougher runs, and so leaves out what each gains by relaxing.", "The remaining notes are on the crystal's structure and ground state.", "DFT often gives a metal weak moments that the real one lacks, so this one's may not be real.", "In its magnetic order, a distortion strains the crystal by up to 0.6% and shifts atoms by up to 0.01 Å, which is averaged out in the structure that is given."]}}